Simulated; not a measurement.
{"formula": "ZrSnF6", "space_group": "Fm-3m", "property": "infrared spectrum", "method": {"name": "r²SCAN, from the harmonic vibrations at Γ and the Born charges", "program": "dft", "known_error": "In our tests of r²SCAN on 200 measured infrared and Raman lines of 41 crystals, half of the frequencies were within 1.6% and nine in ten within 7%, soft ones worst, but no intensity was compared with a measurement."}, "notes": ["By symmetry, the optical modes are A1g + Eg + T2g, seen in Raman spectra alone; 3T1u, seen in infrared spectra alone; and T1g + T2u, seen in neither.", "Only a few kinds of bond are examined in naming a mode's motion, so it may also stretch others.", "The lines are at their harmonic, transverse frequencies, and a negative one is imaginary. Stability away from Γ wasn't calculated. Intensities are areas, averaged over directions and for a mole of the formula as it's written. A relative one has the largest as 100, and is null where symmetry forbids the line. Only the main shares of the kinetic energy are given.", "The values leave out spin–orbit coupling.", "The remaining notes are on the crystal's structure and ground state.", "The gap of a halide in r²SCAN is typically 25 to 35% too narrow, by our tests."], "caution": "Some of these results are doubtful; see the notes after them.", "values": {"infrared_active_lines": 3, "strongest_line_cm-1": 400, "its_intensity_km_per_mol": 3650, "total_intensity_km_per_mol": 4700, "highest_polar_longitudinal_frequency_cm-1": 582, "lines": [{"frequency_cm-1": -12, "symmetry": "T1g", "relative_intensity": null, "raman_active": false, "kinetic_energy": "F 100%", "motion": "turns ZrF₆ groups"}, {"frequency_cm-1": 95, "symmetry": "T2u", "relative_intensity": null, "raman_active": false, "kinetic_energy": "F 100%", "motion": "bends ZrF₆ groups"}, {"frequency_cm-1": 97, "symmetry": "T1u", "relative_intensity": 27, "raman_active": false, "kinetic_energy": "Sn 57%, F 40%"}, {"frequency_cm-1": 178, "symmetry": "T1u", "relative_intensity": 2, "raman_active": false, "kinetic_energy": "F 68%, Zr 28%", "motion": "bends ZrF₆ groups"}, {"frequency_cm-1": 207, "symmetry": "T2g", "relative_intensity": null, "raman_active": true, "kinetic_energy": "F 100%", "motion": "bends ZrF₆ groups"}, {"frequency_cm-1": 400, "symmetry": "T1u", "relative_intensity": 100, "raman_active": false, "kinetic_energy": "F 57%, Zr 41%", "motion": "stretches Zr–F antisymmetrically"}, {"frequency_cm-1": 448, "symmetry": "Eg", "relative_intensity": null, "raman_active": true, "kinetic_energy": "F 100%", "motion": "stretches Zr–F antisymmetrically"}, {"frequency_cm-1": 605, "symmetry": "A1g", "relative_intensity": null, "raman_active": true, "kinetic_energy": "F 100%", "motion": "stretches Zr–F symmetrically"}]}, "structure": {"cell": {"a": 8.829}, "sites": [["Zr", "4a", 0, 0, 0], ["Sn", "4b", 0.5, 0.5, 0.5], ["F", "24e", 0.2285, 0, 0]], "relaxed_in": "r²SCAN", "starting_structure": "a calculated one from the Open Quantum Materials Database"}, "ground_state": {"method": "r²SCAN", "program": "dft", "energy_above_hull_meV_per_atom": 82, "magnetic_order": "none"}, "notes_on_the_results": {"notes": ["The Born charges, as means over directions and each element's atoms, are 5.22 for Zr, 3.42 for Sn and −1.44 for F. A line's dipole needn't follow from the mean Born charges, since their principal values run from −3.31 to −0.50 for F. A flat surface's strongest phonon polariton, at which the permittivity is −1, lies at 531 cm⁻¹.", "The lowest vibration at Γ, at 12i cm⁻¹, is too near zero to tell whether the crystal would distort.", "The remaining notes are on the crystal's structure and ground state.", "The crystal lies 82 meV per atom above another structure of this formula, a measured one (COD 1567866) in space group P2/c."]}, "run_times": {"this_property": ["r²SCAN DFPT Γ-point phonons, permittivity and Born charges with their ground state (8 atoms, 4×4×4 k-mesh, further k-points of its own for the field's response): 41 s on 4 vCPUs (Intel Xeon)."]}}